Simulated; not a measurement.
{"formula": "Mg3ZnO4", "space_group": "Cmmm", "property": "point defect", "of": {"defect": "interstitial H"}, "method": {"name": "r²SCAN supercell at one k-point, searched from several starting structures in PBEsol, corrected for its size, and set against HSE06's band edges", "program": "VASP 6.6.1, with our DFT code for the band edges and the permittivity, and pydefect 0.10.1 for the correction"}, "notes": ["Only its likeliest places were calculated, so a lower one may have been missed. Only the nearest neighbours are listed, so longer bonds may be left out. HSE06 often makes so wide a gap too narrow, by a few tenths of an eV or, in the widest, by over 2 eV, so levels may lie further from one edge or both than is given, and one just inside the true gap may be missed. The edges' error also passes into the formation energies of charged states, and of those with a shallow or localised carrier.", "The remaining notes are on the crystal's structure and ground state.", "The gap in r²SCAN is typically 20 to 30% too narrow, by our tests."], "caution": "Some of these results are doubtful; see the notes after them.", "structure": {"cell": {"a": 5.965, "b": 8.44, "c": 2.987}, "sites": [["Mg", "2a", 0, 0, 0], ["Mg", "4f", 0.25, 0.25, 0.5], ["Zn", "2b", 0.5, 0, 0], ["O", "4h", 0.2452, 0, 0.5], ["O", "4i", 0, 0.2473, 0]], "relaxed_in": "r²SCAN", "starting_structure": "a calculated one from the Alexandria database"}, "values": {"host_band_gap_eV": 5.29, "stable_charges": null, "transition_levels": [{"charges": "+1/0", "above_valence_band_eV": null, "below_conduction_band_eV": null}, {"charges": "0/-1", "above_valence_band_eV": null, "below_conduction_band_eV": null}], "formation_energy_with_fermi_level_at_valence_band_top_eV": {"+1": -0.91, "0": null, "-1": 8.16}, "formation_energy_with_fermi_level_in_mid_gap_eV": 1.74, "growth_for_these_energies": {"favours_the_defect": "most", "chemical_potentials_from_elements_at_0_K_eV": {"H": -0.71}, "in_equilibrium_with": ["H₂ gas at 1000 K and 1 bar"]}, "unpaired_electrons": {"+1": 0, "0": 1, "-1": 0}}, "ground_state": {"method": "r²SCAN", "program": "our DFT code", "energy_above_hull_meV_per_atom": 24, "magnetic_order": "none"}, "notes_on_the_results": {"notes": ["Charges from +1 to −1 were calculated, in a supercell of 96 atoms whose images lie 10.3 Å apart. There, at one mean-value k-point, away from Γ, VASP relaxed a range of defect structures with PBEsol, and then, with r²SCAN, the best at each charge that the defect held. A relaxation stops, often at its first step in the second functional, once it is predicted to gain under 4 meV more in the first or 8 meV in the second, and that gain is counted. One that runs out of steps may have up to 50 meV left. The size correction (after Kumagai and Oba) uses a static permittivity of 12.0 to 12.8 by axis.", "Aligned by the mean electrostatic potential, HSE06's valence-band top lies 0.94 eV below r²SCAN's, and its conduction-band bottom 0.16 eV above r²SCAN's, whose gap is 4.19 eV with the supercell's settings. Unless it is said below, a deep level stays put while those edges move, so its depth changes by that edge's shift.", "The charges' crossing (+1/−1) lies 4.53 eV above the valence-band top.", "At a charge of +1, it has 1 O at 0.96 Å. At a charge of −1, it has 2 Zn at 1.67 Å and 2 Mg at 1.89 Å. At a charge of 0 the defect has the localised electron. 28% of its orbital is on one Zn, with 46% in all on four O and 12% on one H nearby. The Zn's 5 bonds to O, of 1.95 to 2.18 Å, change by between −0.03 and +0.13 Å. Another bond of 0.96 Å, between one H and one O, lengthens by 0.22 Å.", "The following capture's numbers are only for information, and aren't settled, since the energy of one of its two charges isn't. At a charge of 0 the defect can capture a hole from the valence-band top, which frees 4.34 eV. The atoms then move, and give 1.99 eV to phonons, so the emission peaks at 2.35 eV. Of that relaxation, 0.44 eV is the correction for the cell's size, mostly for the ions' polarisation beyond it. The motion and its forces are only those within the cell. By the forces that set off that motion, the phonons' mean energy is 175 meV, and so the Huang–Rhys factor is 11. That makes the band 1.39 eV wide at half its height in the cold, and 1.39 eV at 300 K. The two states' parabolas cross 0.69 eV up, which is the classical barrier to capture without light. Any error in HSE06's gap passes into these energies.", "The best structure at a charge of +1 came from the search for a trapped electron, one of whose distortions stays when the electron is taken out. That search was then made again. Each of those new best structures, as PBEsol had it, was also relaxed at the charges beside its own, which gave no clearly lower state in which the defect holds its charge. Such a structure was kept in place of the first search's only if r²SCAN put it over 0.05 eV lower, both with and without the size correction and the band edges' moves. As a check on the capture, its final charge was relaxed in r²SCAN from the initial charge's structure. It ended level with the state that is counted, or 0.01 eV above it with the size correction.", "At a charge of 0 the electron is loosely trapped. In our tests such ones came out up to 1.1 eV deeper than in HSE06, so that charge's energy and levels aren't settled.", "These numbers aren't settled, and are only for information. The charges that came out stable are +1, 0 and −1. With the Fermi level at the valence-band top, the formation energy came out at 3.44 eV at a charge of 0. A localised carrier's energy is from an orbital of the distorted cell without it, and moves with its band edge from r²SCAN to HSE06. Counted from the valence-band top, the runs put the level (+1/0) at 4.34 eV and the level (0/−1) at 4.72 eV.", "H₂ is taken as no richer than at 1000 K and 1 bar, and all else is at 0 K. Steam and hydrogen's other gaseous compounds are counted only as solids at 0 K, so in a crystal that hydrogen reduces easily the true formation energy is higher. With the Fermi level less than 0.91 eV above the valence-band top its energy is below zero, so it would form until it had pushed the Fermi level back.", "Another form of this crystal is 1 meV per atom lower, so this one may be unstable to a distortion that this supercell can't hold."], "on_the_method": {"known_error": "This sort of defect wasn't checked systematically, but donors' levels deeper than 0.1 eV were 0.4 eV from measured ones on average, and anion vacancies' 0.6 eV; formation energies were 0.5 eV off for Schottky and Frenkel pairs, nearly all in halides, and a like calculation of neutral oxygen vacancies was 0.8 eV off."}}, "run_times": {"this_property": ["Our DFT code, r²SCAN single point (8 atoms, 120 k-points): 3 s on 4 vCPUs (AMD EPYC).", "Our DFT code, HSE06 single point with band energies (8 atoms, 105 k-points, bands at 4 k-points): 17 s on 16 vCPUs (Intel Xeon).", "Our DFT code, r²SCAN single point with band energies (8 atoms, 250 k-points, bands at 4 k-points): 4 s on 4 vCPUs (AMD EPYC).", "Our DFT code, r²SCAN DFPT Γ-point phonons, permittivity and Born charges with their ground state (8 atoms, 120 k-points, further k-points of its own for the field's response): 10 s on 16 vCPUs (AMD EPYC).", "pydefect, finite-size charge corrections, 25 runs: 2 to 5 s each on 4 vCPUs (AMD EPYC), summing to 73 s.", "Its runs, timed or not, include those on the perfect crystal, and any on an element, but not those behind its hull of competing phases."]}}